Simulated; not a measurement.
{"material": "amorphous Ta₀.₇Si₀.₃O₂.₃₅ on GaN", "family": "amorphous insulators on GaN and silicon carbide", "design": {"channel": "GaN", "host": "Ta", "guest": "Si", "share": 0.3, "nitrogen": 0}, "what": "band alignment of amorphous Ta₀.₇Si₀.₃O₂.₃₅ on GaN(0001)", "method": "The line-up is the mean of 10 stacks in r²SCAN, and the insulator's edges are the median of 6 vibrating cells in dielectric-dependent PBE0. All were quenched with the learned potential PET-MAD. The channel's edges are HSE06's, with spin–orbit coupling. The code is our DFT code, but for the channel's lattice and spin–orbit shift and the permittivity, which are VASP's. The interfaces are abrupt, with no interlayer. A stack has a gap if r²SCAN gives it over 0.3 eV at its one k-point. The others are averaged in, and the barriers are unsound if they are the majority. The optical permittivity is from r²SCAN in VASP.", "check_against_measurements": {"summary": "Barriers for holes were compared with 18 photoemission values from three groups, mostly of simple oxides on GaN. A change of insulator within one group's values was 0.63 eV off, against 1.03 eV for predicting no change, but among the metal oxides alone it was hardly better than predicting no change. Barriers for electrons failed the same check (1.6 eV off, no better than no change), and oxynitrides, the interface's own dipole and the other properties are unchecked.", "properties": {"barrier for holes": {"bar": "missed, with an error in a change of 0.63 eV, where 0.5 was allowed and predicting no change gives 1.03", "least_change_taken_as_resolved": "0.65 eV"}}, "failed": {"barrier for electrons": "an error in a change of 1.63 eV, against a bar of 0.50 and 1.60 for predicting no change"}}, "known_limit": "Against 12 measured cases on GaN and SiC, ten of this method's conduction edges were within about 0.8 eV, as often high as low. MgO's was about 3 eV too low, and that of an oxide of Al and Ti 1.5 eV too high. So a change in the barrier for electrons between insulators was no better than predicting none.", "caveats": ["By our own rule, a cell is partly crystallised if its cations' strongest Bragg peak is over half a perfect crystal's. Glassy ones have 0.15 to 0.4 of it, and some lie between.", "The hybrid's gaps of these glasses can miss those of real films by about 2 eV either way. Silica's is 9.9 eV against a measured 8.9 (Afanas'ev and Stesmans, 2000), and MgO's barriers on GaN are 2.3 eV for holes and 0.1 for electrons, against a measured 1.2 and 2.8 (Supardan and colleagues, 2019)."], "against_photoemission": "This very pair wasn't compared. In the check's Ta₂O₅ on GaN, the insulator's conduction edge over the channel's valence edge is 0.78 eV above one group's measured value, and the barrier for holes is 0.44 eV above one group's measured value. This design may miss by another amount.", "percent_of_stacks_with_a_gap": 100.0, "channel_gap_ev": 3.154, "values": {"electron_barrier_ev": 1.456, "hole_barrier_ev": 1.576, "insulator_gap_ev": 6.186, "density_g_cm3": 5.44, "optical_permittivity": 3.288}, "standard_errors_of_sampling": {"electron_barrier_ev": 0.114, "hole_barrier_ev": 0.118, "insulator_gap_ev": 0.073, "density_g_cm3": 0.061, "optical_permittivity": 0.044}, "partly_crystallised_but_counted_with_the_rest": {"stacks": "0 of 10", "cells_of_the_glass": "0 of 6"}, "definitions": "The barrier for holes is the channel's valence edge less the insulator's, and that for electrons is the insulator's conduction edge less the channel's. By our own rule, the glass's valence edge passes over one filled level for every 20 anions, which in oxides usually puts it 0.2 to 0.7 eV under the highest, and with nitrogen can put it further. Its conduction edge passes over up to as many empty levels that are spread over fewer than ten atoms.", "run_times": ["r²SCAN and HSE06 on the channel's crystal in our DFT code (4 atoms): 11 s on 16 vCPUs (Intel Xeon).", "melt, quench and vibrations of the glass with PET-MAD, 6 runs (104 atoms): 1,249 to 1,874 s each on 4 vCPUs (AMD EPYC, Intel Xeon).", "r²SCAN relaxation of the glass in our DFT code, 6 runs (104 atoms): 142 to 403 s each on 16 vCPUs (AMD EPYC, Intel Xeon).", "levels of the glass in our DFT code, once with HSE06 and twice with dielectric-dependent PBE0, 6 runs (104 atoms): 232 to 567 s each on 16 vCPUs (AMD EPYC, Intel Xeon).", "melt and quench of the insulator on the channel with PET-MAD, 10 runs (284 atoms): 684 to 1,584 s each on 16 vCPUs (AMD EPYC, Intel Xeon).", "r²SCAN relaxation of the stack in our DFT code, 10 runs (374 atoms): 424 to 780 s each on 16 vCPUs (AMD EPYC)."]}